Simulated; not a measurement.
{"formula": "CaMg2FeH8", "space_group": "P-3m1", "property": "electric field gradients and quadrupole couplings", "method": {"name": "r²SCAN", "program": "dft", "known_error": "In our tests on 74 crystals, 83 quadrupole couplings of various elements lay typically 10% from the measured ones, and within 25% four times in five, though small ones can be far off."}, "notes": ["The gradients are for atoms at rest. Vzz is the tensor's principal value of largest size. A coupling is the size of eQVzz/h, for the isotope's tabulated quadrupole moment Q (Stone, IAEA, INDC(NDS)-0833, 2021). A site's number counts its element's sites in the structure's order.", "Our tests had no ²H.", "The remaining notes are on the crystal's structure and ground state.", "The gap in r²SCAN is typically 20 to 30% too narrow, by our tests."], "values": {"sites": {"Ca": {"Vzz_1e21_V_per_m2": -2.44, "asymmetry": 0.0, "isotope": "43Ca", "quadrupole_coupling_size_MHz": 2.41, "highest_NQR_line_MHz": 0.516}, "Mg": {"Vzz_1e21_V_per_m2": -0.55, "asymmetry": 0.0, "Vzz_axis": "along c (towards a neighbouring H)", "isotope": "25Mg", "quadrupole_coupling_size_MHz": 2.66, "highest_NQR_line_MHz": 0.798}, "Fe": {"Vzz_1e21_V_per_m2": 0.96, "asymmetry": 0.0}, "H1": {"Vzz_1e21_V_per_m2": 0.29, "asymmetry": 0.0, "isotope": "2H", "quadrupole_coupling_size_MHz": 0.02, "highest_NQR_line_MHz": 0.015}, "H2": {"Vzz_1e21_V_per_m2": 0.91, "asymmetry": 0.01, "isotope": "2H", "quadrupole_coupling_size_MHz": 0.063, "highest_NQR_line_MHz": 0.047}}}, "structure": {"cell": {"a": 4.429, "c": 6.167}, "sites": [["Ca", "1a", 0, 0, 0], ["Mg", "2d", "1/3", "2/3", 0.3695], ["Fe", "1b", 0, 0, 0.5], ["H", "2d", "1/3", "2/3", 0.0646], ["H", "6i", 0.1618, 0.8382, 0.6517]], "relaxed_in": "r²SCAN", "starting_structure": "a calculated one, made by putting other elements into a structure from the Materials Project or the Crystallography Open Database and relaxing it with the learned potential PET-OMat"}, "ground_state": {"method": "r²SCAN", "program": "dft", "energy_above_hull_meV_per_atom": 6, "magnetic_order": "none"}, "run_times": {"this_property": ["r²SCAN single point with electric field gradients (12 atoms, 450 k-points): 16 s on 4 vCPUs (Intel Xeon)."]}}